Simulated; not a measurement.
{"formula": "Y6Si2AsSe3", "space_group": "C2/m", "property": "relaxed structure and formation energy", "method": {"name": "r²SCAN", "program": "dft", "known_error": "On compounds other than oxides and halides in our tests, it missed measured formation enthalpies by 0.06 eV per atom and volumes by 1.6% on average. Its competing phases and elements may have used any of our builds. Put on one zero, their energies agreed within 0.13 meV per atom in nine of ten, but about one magnetic run in fifty ended in another state."}, "notes": ["A learned potential took the relaxation's first steps, and DFT finished it. No distortion of lower symmetry was looked for, except any that an order of spins or orbitals brings, so the crystal may be unstable against one.", "The hull is built from a list of measured and predicted phases of these elements, in the same method. Most of those were relaxed by a learned potential and then loosely by DFT, which in a few left the potential's cell as it was.", "In our tests the cohesive energies of 22 transition metals missed by 0.4 eV per atom on average, and a compound carries its elements' errors in proportion.", "The states at the Fermi level are averaged over about 0.1 eV.", "A label such as Y1 counts that element's sites, in the structure's order.", "The formation energy is relative to hcp Y (ferromagnetic in r²SCAN, unlike the real metal; the moments lower that metal by about 40 meV per Y atom), diamond Si, black As (not its usual form) and trigonal Se.", "Our list of phases has no other structure of this formula, so none was compared."], "values": {"formation_energy_eV_per_atom": -1.695, "energy_above_hull_meV_per_atom": 4, "cohesive_energy_eV_per_atom": 5.4, "band_gap_eV": 0.0, "states_at_fermi_level_per_eV_per_atom": 0.18, "unenhanced_sommerfeld_coefficient_mJ_per_K2_per_mol_of_atoms": 0.42, "density_g_per_cm3": 5.04, "volume_Å3_per_atom": 24.74, "magnetic_order": "none", "dimensions_of_bonding": 3, "is_polar": false, "nearest_neighbours_Å": {"Y–Si": 2.82, "Y–As": 2.87, "Y–Se": 2.96}, "neighbours": {"Y1": "2 Si at 2.84 Å, 1 As at 2.89 Å and 3 Se (2 at 2.97 and 1 at 2.98 Å)", "Y2": "3 Si at 2.86 Å and 3 Se at 2.98 Å", "Y3": "1 Si at 2.82 Å, 2 As at 2.87 Å and 3 Se (2 at 2.96 and 1 at 2.98 Å)", "Si": "6 Y (1 at 2.82, 2 at 2.84 and 3 at 2.86 Å) [octahedron]", "As": "6 Y (4 at 2.87 and 2 at 2.89 Å) [AsY₆ octahedron, angles 87 to 93°]", "Se1 and Se2": "6 Y at 2.96 to 2.98 Å [SeY₆ octahedron, angles 86 to 93°]"}, "shortest_distances_of_other_pairs_Å": {"Y–Y": 3.95}, "lowest_mixture_of_other_formulas": [{"formula": "Y3SiSe2", "space_group": "Immm", "share_of_atoms": 0.7, "formation_energy_eV_per_atom": -1.754, "structure_is_by_analogy": true}, {"formula": "Y6As5Se", "space_group": "C2/m", "share_of_atoms": 0.2, "formation_energy_eV_per_atom": -1.903, "structure_is_from": "Alexandria"}, {"formula": "YSi", "space_group": "Cmcm", "share_of_atoms": 0.1, "formation_energy_eV_per_atom": -0.9, "structure_is_from": "the Materials Project"}], "energy_above_that_mixture_meV_per_atom": 4}, "structure": {"cell": {"a": 18.003, "b": 4.108, "c": 8.261, "beta": 103.57}, "sites": [["Y", "4i", 0.165, 0, 0.0947], ["Y", "4i", 0.1702, 0, 0.5754], ["Y", "4i", 0.4945, 0, 0.7546], ["Si", "4i", 0.3336, 0, 0.6672], ["As", "2a", 0, 0, 0], ["Se", "2c", 0, 0, 0.5], ["Se", "4i", 0.335, 0, 0.1657]], "relaxed_in": "r²SCAN", "before_relaxation": {"source": "a calculated one from the Alexandria database", "space_group": "C2/m", "cell": {"a": 17.993, "b": 4.113, "c": 8.275, "beta": 103.56}, "sites": [["Y", "4i", 0.1651, 0, 0.0948], ["Y", "4i", 0.1698, 0, 0.5753], ["Y", "4i", 0.4949, 0, 0.7544], ["Si", "4i", 0.3334, 0, 0.6668], ["As", "2a", 0, 0, 0], ["Se", "2c", 0, 0, 0.5], ["Se", "4i", 0.3348, 0, 0.1657]]}}, "notes_on_the_results": {"notes": ["Through its 1 As and 3 Se, Y1 shares edges with 5 Y, and corners with 10 Y (Y–As/Se–Y 86 to 180°). Through its 3 Se, Y2 shares edges with 3 Y, and corners with 9 Y (Y–Se–Y 86 to 180°). Through its 2 As and 3 Se, Y3 shares edges with 8 Y, and corners with 9 Y (Y–As/Se–Y 87 to 180°). That count leaves out Si.", "No lower state came from starting with parallel spins."]}, "run_times": {"relaxation_and_ground_state": ["The learned potential PET-MAD, first guess at the structure, which DFT may not use (12 atoms): 12 s on 4 vCPUs (AMD EPYC).", "r²SCAN single point, 2 runs (12 atoms): 15 s (36 k-points, spin-polarised) and 18 s (135 k-points, light settings) on 4 vCPUs (AMD EPYC).", "r²SCAN single point, 3 runs (12 atoms): from 10 s (135 k-points, spin-polarised, light settings) to 11 s (288 k-points) on 16 vCPUs (AMD EPYC), summing to 32 s.", "r²SCAN relaxation (12 atoms, 135 k-points, 5 steps): 14 s on 16 vCPUs (AMD EPYC).", "r²SCAN single point with band energies (12 atoms, 160 k-points, bands at 225 k-points): 20 s on 16 vCPUs (AMD EPYC).", "Together these used 21 vCPU-minutes."]}}